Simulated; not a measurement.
{"formula": "CeAuGe", "space_group": "P6_3/mmc", "property": "Bader charges", "method": {"name": "r²SCAN, with Bader's analysis of the density", "program": "our DFT code", "known_error": "In our tests on over 100 crystals, our DFT code's and VASP's mean charges of an element differed by 0.01 e in the median, and by about 0.3 e at most, in perchlorates, where our DFT code's match a calculation with all the electrons."}, "notes": ["A Bader charge is not an oxidation state: in a salt it's usually smaller, and in an alloy it also counts how the atoms share the space.", "Our own script averages the atoms' charges, and gives any maximum of the density on a bond between two like atoms of a non-metal or metalloid to those atoms.", "Electrons between the atoms, as in an electride, count as an atom's unless the density has a maximum there.", "The values leave out spin–orbit coupling.", "The remaining notes are on the crystal's structure and ground state.", "A measured crystal that otherwise matches it is reported with a distortion to a lower symmetry, which the calculated one lacks.", "r²SCAN leaves the 4f electron of trivalent Ce at the Fermi level, which can make an insulator a metal. A partly filled 4f shell has several states in r²SCAN, and a calculation can end in one that is up to 0.1 eV per atom above the lowest.", "r²SCAN can give a metal moments that are too large, or that the real one lacks, and can choose the wrong order."], "caution": "The crystal's structure or ground state is in some doubt; see the notes after the results.", "values": {"mean_charges_e": {"Ce": 1.64, "Au": -1.05, "Ge": -0.59}, "mean_basin_volumes_Å3": {"Ce": 21.3, "Au": 25.9, "Ge": 22.8}}, "structure": {"cell": {"a": 4.457, "c": 8.139}, "sites": [["Ce", "2a", 0, 0, 0], ["Au", "2c", "1/3", "2/3", 0.25], ["Ge", "2d", "1/3", "2/3", 0.75]], "relaxed_in": "r²SCAN", "starting_structure": "a calculated one from the Materials Project"}, "ground_state": {"method": "r²SCAN", "program": "our DFT code", "energy_above_hull_meV_per_atom": 5, "magnetic_order": "ferromagnetic", "kind_of_order_is_decided_in_this_method": false}, "notes_on_the_results": {"notes": ["The remaining notes are on the crystal's structure and ground state.", "The crystal's relaxation began in space group Pnma with 12 atoms in the primitive cell, and ended within 0.03 Å of the higher symmetry of space group P6_3/mmc.", "The crystal lies 5 meV per atom above another structure of this formula, a measured one (COD 1510083) in space group P6_3mc.", "The magnetic order is undecided, since the lowest states are too close to rank with confidence."]}, "run_times": {"this_property": ["Our DFT code, r²SCAN single point with Bader charges (12 atoms, 320 k-points, spin-polarised): 2.2 min on 16 vCPUs (AMD EPYC)."]}}